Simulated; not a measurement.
{"property": "migration barrier of a dopant or an impurity", "host": "SiC", "host_structure": "3C", "guest": "Ar", "defect": "interstitial Ar", "charge": 0, "unpaired_electrons": 0, "choice_of_charge": "Only this charge was tried. It needn't be the stable one at a given Fermi level.", "definition": "The highest point of the lowest path that was found on which the guest can travel without end in at least one direction, counted from the defect's lowest form (a form is a relaxed local minimum), at a fixed charge and spin. As for diffusion in equilibrium, the path needn't pass through that form, though a guest that starts there has to get out of it first. The guest may take a host atom's site while that atom stays beside it (within 3.3 Å for the lowest form, unless the path has a lower one, and about 4.7 Å on the way, or 0.3 Å more in the larger cell). It leaves out the energy to form the defect, and any trapping at others.", "method": "Plane-wave PAW DFT in our DFT code, on the host's r²SCAN lattice, with the supercell fixed and all atoms free. Forms were relaxed from many starts and joined by climbing-image elastic bands, in r²SCAN at 420 eV, in 128 sites with one mean-value k-point. The search then went on from its low forms and hops in 250 sites with one mean-value k-point. In all it took 76 relaxations and 76 bands in r²SCAN. r²SCAN's barrier is from single points on the deciding structures, at 520 eV with 2×2×2 k-points. HSE06's adds to each of those the change from r²SCAN to HSE06 in the 128-site cell, where both relaxed the forms and the bands. HSE06 had no search of its own. The barrier has no spin polarisation. Single points at 420 eV, with the searches' k-points, then tested the lowest form and the highest saddle against r²SCAN's triplet and, if that lay under 2.5 eV above, against a start with opposite spins. Warnings about magnetism can come from those. There is no zero-point, thermal, spin–orbit or added dispersion term.", "known_errors": "Against measured barriers of interstitials, r²SCAN missed 13 in covalent semiconductors, mostly silicon, by 0.11 eV on average (at worst 0.75 too low); 5 of H, Li and He in TiO₂, SnO₂ and In₂O₃ by 0.42 eV on average (at worst 1.15 too low); and 10 loosely measured ones, most in nitrides, by 0.43 eV on average (at worst 1.15 too low). HSE06 did about as well. None was of a halogen or in HfO₂, ZrO₂ or Al₂O₃, and a measured barrier can include trapping or be along a harder direction. The search can miss a lower form or path. A second one, with other random starts and twice the effort, moved 3 of 97 barriers by over 0.1 eV. VASP, on the same structures, came within 0.02 eV of 18 r²SCAN barriers of closed-shell defects in hosts with a gap, on average, and 0.11 at worst.", "migration_barrier_eV": {"r2SCAN": 1.81, "HSE06": 1.71}, "r2SCAN_barrier_is_for_travel": "in all three dimensions", "directions": {"about": "These are r²SCAN's as relaxed, and those by extent count from form A. Directions and planes are in the conventional cell, and stand for their equivalents, which together may span more dimensions than one path does. All but the lowest had a lighter search, and so are upper bounds.", "r2SCAN_barriers_by_extent_of_travel_eV": {"in all three dimensions": 1.84}}, "path": {"about": "Structures and energies here are r²SCAN's as relaxed, before the final single points, and energies count from form A. A letter stands for all of a form's copies by symmetry, and a hop may be taken either way. Up to five of the lowest forms are listed, with those on the path. Other atoms than those named may lie well off their sites. A hop's end can differ from its form's energy, since with few k-points the copies do, and since nearly alike structures count as one form.", "forms": {"A": {"r2SCAN_energy_eV": 0.0, "is": "Ar between the sites, with a displaced Si atom 2.1 Å from it. Nearest to the guest are 1 C at 1.76 Å and 1 Si at 2.12 Å."}, "B": {"r2SCAN_energy_eV": 1.36, "is": "Ar between the sites. Nearest to the guest are 4 Si at 2.10 Å and 6 C at 2.34 to 2.35 Å."}}, "hops": [{"hop": 1, "between": ["A", "B"], "largest_moves": "Ar by 1.6 Å and Si by 1.0 Å", "r2SCAN_energies_along_it_eV": [0.08, 0.49, 1.53, 1.84, 1.56, 1.36], "is_the_highest": true}], "a_sequence_of_hops_that_repeats": [1, 1], "at_the_highest_saddle": "Nearest to the guest are 3 Si at 2.01 to 2.13 Å and 3 C at 2.16 to 2.23 Å."}, "r2SCAN_as_relaxed_by_sites_in_the_supercell_eV": {"128": 1.78, "250": 1.84, "128, for the larger cell's form and saddle": 1.87}, "structures": {"about": "The cells are the host's r²SCAN ones. The atoms are those within 4.5 Å of the guest, in Å from it, as r²SCAN relaxed them. The saddle needn't lie beside the lowest form.", "space_group": "F-43m (216)", "conventional_cell_ang": [[4.356, 0.0, 0.0], [0.0, 4.356, 0.0], [0.0, 0.0, 4.356]], "supercell_ang": [[0.0, 10.891, 10.891], [10.891, 0.0, 10.891], [10.891, 10.891, 0.0]], "lowest_form": ["Ar 0.00 0.00 0.00", "C 0.54 -1.18 -1.19", "Si -1.63 0.96 0.96", "C 0.11 1.61 1.60", "Si 1.40 -2.03 0.30", "Si 1.40 0.31 -2.04", "C -2.15 -0.73 1.53", "C -2.15 1.53 -0.73", "C 2.29 -0.76 1.40", "C 2.29 1.41 -0.76", "Si 1.21 0.38 2.56", "Si 1.21 2.56 0.37", "Si -0.97 -1.95 -1.96", "C 0.14 -2.90 1.40", "C 0.14 1.41 -2.90", "Si -0.97 -1.80 2.52", "Si -0.97 2.52 -1.80", "Si 3.40 0.34 0.33", "C -2.04 -2.90 -0.74", "C -2.04 -0.74 -2.90", "Si -3.14 -1.80 0.36", "Si -3.14 0.36 -1.80", "C 0.12 -0.72 3.62", "C 0.12 3.62 -0.73", "Si -1.04 2.63 2.63", "C 2.43 -3.04 -0.80", "C 2.43 -0.80 -3.04", "Si -0.95 -4.01 0.33", "Si -0.95 0.34 -4.01", "Si -3.23 0.40 2.61", "Si -3.23 2.62 0.40", "C 0.17 -2.99 -2.99", "C -4.24 -0.72 -0.73", "Si 3.47 -1.87 -1.87"], "highest_saddle": ["Ar 0.00 0.00 0.00", "Si 1.04 -0.39 -1.68", "Si -1.68 -0.76 0.97", "Si 0.79 1.74 0.93", "C -0.64 -2.06 -0.07", "C 2.10 0.64 -0.32", "C -0.43 0.55 2.12", "Si -1.48 1.62 -1.33", "C -0.34 0.56 -2.51", "C -2.60 0.48 -0.22", "C -0.36 2.73 -0.23", "Si 0.66 -2.83 0.87", "C 1.77 -1.63 1.90", "Si 2.94 -0.56 0.83", "Si 0.69 -0.57 3.06", "Si -1.54 -2.85 -1.33", "C 1.89 -1.72 -2.50", "Si 3.04 1.71 -1.39", "Si -1.50 1.63 3.10", "C -2.69 -1.76 2.06", "Si -1.46 -0.59 -3.51", "C 1.85 2.76 2.00", "C -2.56 -1.67 -2.42", "Si -3.66 -0.59 -1.32", "Si 0.74 1.66 -3.56", "Si -3.65 1.60 0.87", "Si 0.73 3.80 -1.33", "C 1.83 2.73 -2.44", "Si -1.47 3.79 0.87", "C -2.56 2.70 1.95", "Si 2.92 -2.77 -1.31", "C 1.80 -3.85 -0.24", "C 4.00 -1.67 -0.25", "C -0.39 -3.89 2.01", "Si -1.48 -2.80 3.08", "C -2.56 2.69 -2.41", "C 3.99 0.53 1.95", "C -0.39 -1.68 4.14"]}, "warnings_in_any_run_including_those_set_aside": {"cutoff_below_recommended": "The cutoff of 420 eV is below the recommended 510 eV.", "neb_end_point": "The last end point has a residual force of 0.107 eV/Å, so the barrier from this end point is underestimated.", "lost_moment": "An atom or the cell lost its initial magnetic moment.", "gap_may_close": "At image 6: The band gap may be spurious or overestimated because this calculation uses exact exchange with too few k-points."}, "run_times": ["a first look at one charge, with several r²SCAN relaxations side by side, in our DFT code (129 atoms): 125 s on 16 vCPUs (AMD EPYC).", "a stretch of the search, which is many r²SCAN relaxations and elastic bands, in our DFT code, 3 runs (129 to 251 atoms): 105 to 6,257 s each on 16 vCPUs (AMD EPYC).", "r²SCAN single point, in our DFT code, 2 runs (129 atoms): 18 to 19 s each on 16 vCPUs (AMD EPYC).", "r²SCAN single point, at the higher cutoff and on the finer mesh, in our DFT code, 3 runs (251 atoms): 96 to 111 s each on 16 vCPUs (AMD EPYC).", "relaxations in r²SCAN and then in HSE06, in our DFT code (129 atoms): 143 s on 16 vCPUs (AMD EPYC).", "elastic bands in r²SCAN and then in HSE06, with their ends' relaxations, in our DFT code, 2 runs (129 atoms): 818 to 916 s each on 16 vCPUs (AMD EPYC).", "HSE06 single point, in our DFT code (129 atoms): 91 s on 16 vCPUs (AMD EPYC).", "r²SCAN single points that test a closed shell against spin-polarised states, in our DFT code (251 atoms): 273 s on 16 vCPUs (AMD EPYC).", "r²SCAN and HSE06 single points that test a closed shell against spin-polarised states, in our DFT code, 2 runs (129 atoms): 525 to 546 s each on 16 vCPUs (AMD EPYC)."]}